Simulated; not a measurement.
{"formula": "FrBiSe2", "space_group": "R-3m", "property": "refractive index and optical absorption", "method": {"name": "r²SCAN+rVV10 by independent particles, moved to HSE06's gap, without excitons, local fields, phonons or spin–orbit coupling", "program": "dft", "known_error": "In our tests on 54 crystals with direct gaps over 1.2 eV, it missed the refractive index measured below the gap by 3% on average, while Abbe numbers were about a quarter too high, and absorption near the edge was often only half the measured."}, "notes": ["If p, d or f levels of Bi form a band edge, spin–orbit coupling mixes them, which can brighten a weak or forbidden transition, though not one that parity forbids, and can shrink the spread between polarisations.", "The onsets share the error of HSE06's gap. In our tests on 56 compounds of Tl, Pb or Bi, HSE06 without spin–orbit coupling missed the measured gap by 0.5 eV on average, and was usually too wide.", "Coordinates of k are in the reciprocal axes of the conventional cell.", "The remaining notes are on the crystal's structure and ground state.", "Rough estimates, from structures that learned potentials relaxed, put some other structures of this formula higher, and DFT didn't calculate them.", "Nearly all the compounds of Fr from which the hull is built are copies of like elements' compounds, so a missing competing phase is likelier than usual.", "Without spin–orbit coupling, the gap in r²SCAN+rVV10 of a compound of Pb, Bi or Po can be far wider than the real one, as it is in PbTe and Bi₂Te₃.", "With spin–orbit coupling a gap in r²SCAN+rVV10 is usually too narrow, so it needn't be nearer the real one than the gap without."], "caution": "Some of these results are doubtful; see the notes after them.", "structure": {"cell": {"a": 4.316, "c": 25.538}, "sites": [["Fr", "3a", 0, 0, 0], ["Bi", "3b", 0, 0, 0.5], ["Se", "6c", 0, 0, 0.2301]], "relaxed_in": "r²SCAN+rVV10", "starting_structure": "a guess, made by putting other elements into another crystal's structure, with its cell estimated from like compounds, by learned potentials and a fit to DFT's volumes"}, "values": {"refractive_index_at_long_wavelengths": 2.96, "electronic_permittivity": 8.77, "refractive_index_at_589_nm": 3.56, "refractive_index_at_589_nm_by_polarisation": {"across c": 3.72, "along c": 3.21}, "birefringence_at_long_wavelengths": 0.241, "birefringence_at_589_nm": 0.511, "abbe_number": null, "onset_of_direct_absorption_at_1_per_μm_eV": 2.19, "onset_above_band_gap_eV": 0.63, "onset_of_direct_absorption_at_10_per_μm_eV": 2.43, "direct_absorption_at_589_nm_per_μm": 0.56, "efficiency_of_an_ideal_solar_cell_0.5_μm_thick_by_direct_absorption_percent": 14.1}, "ground_state": {"method": "r²SCAN+rVV10", "program": "dft", "energy_above_hull_meV_per_atom": 0, "magnetic_order": "none"}, "notes_on_the_results": {"notes": ["Every transition is moved up by 0.32 eV, which makes the least direct gap 1.94 eV, as in HSE06. The band gap in HSE06 is 1.56 eV, and without phonons nothing is absorbed between the two.", "The transition across r²SCAN+rVV10's least direct gap, at the zone-boundary point k = (0, 0, 1.5), is weak: its Kane energy 2|p|²/m is 0.63 eV, as a mean over polarisations (0.00 across c and 1.9 along c). The first transition at that point whose mean Kane energy is 1 eV or more lies 0.28 eV higher.", "Some polarisation reaches 1 per μm at 2.02 eV, and at 2.21 eV all of them do, a spread of 0.18 eV. By axis, it is first reached at 2.21 eV across c and 2.02 eV along c.", "Up to 9 eV, the mean ε₂, smoothed by 0.1 eV, has peaks of 18 at 3.8 eV and 3.3 at 8.6 eV.", "Light of 589 nm lies above the direct gap, so the index there is the real part of a complex one, which we haven't tested and which can change fast with the wavelength. The mean index rises by 0.5385 from 656 to 486 nm, for an Abbe number of 4.8, which doesn't count, since the crystal absorbs at or near those wavelengths.", "Sunlight (AM1.5G) offers 26.8 mA/cm² above the band gap of 1.56 eV, of which a film 500 nm thick on a mirror, with no reflection at its front, absorbs 12.3 by direct transitions. With only the radiative loss of a perfect absorber with that gap, a film's efficiency would be 14.1%. With so indirect a gap a real film also absorbs with a phonon's help, as silicon does, and could be far more efficient.", "Spin–orbit coupling, which is left out, narrows the least direct gap by 0.60 eV, and may move the onsets by as much. The absorption at 589 nm could then be much stronger. A solar cell's efficiency could be far from this one."]}, "run_times": {"this_property": ["HSE06 single point with band energies (4 atoms, 128 k-points, bands at 3 k-points): 18 s on 16 vCPUs (Intel Xeon).", "r²SCAN+rVV10 single point with independent-particle optics, 2 runs (4 atoms, 196 k-points): 15 s (1 k-point for the optics, 9 empty bands) and 3.4 min (25 empty bands, k·p interpolation between the k-points) on 4 vCPUs (AMD EPYC).", "Together these used 20 vCPU-minutes."]}}